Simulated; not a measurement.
{"material": "amorphous SiO₂/largely crystalline HfO₂ with an oxide layer of 75% Th and 25% Mo", "family": "dipole layers between amorphous silica and largely crystalline hafnia", "design": {"dopant": "Mo", "codopant": "Th", "share": 75}, "added_cations_1e14_per_cm2": {"Mo": 1.81, "Th": 5.44}, "method": "Learned potentials made this structure. NEP89 quenched the two films, and PET-MAD relaxed them, and then, with every mass set to 25 u, melted the middle of the stack at 5000 K, held it at 3200 K for 4.5 ps, cooled it to 1400 K in 9 ps and then to 100 K, and relaxed it. r²SCAN at 500 eV (PAW, Γ point, dipole correction) then relaxed it for up to 12 steps, towards 0.12 eV/Å. Atoms tagged 0 stayed where the potentials put them, and those tagged 2 moved as one body. The undoped stacks' and crystalline oxides' values were calculated beforehand in the DFT code, with the same PAW files. A threshold shift is the vacuum step of a blank, which is the same stack with a layer of HfO₂, less this stack's.", "check_against_measurements": "This method missed its check: for six elements, differences between mean shifts were 0.32 V off, where 0.25 was allowed and predicting no change gives 0.44. That supports a large change's direction, and not its size. The other quantities are unchecked. No measured shift was compared for Mo. No measured shift was compared for Th.", "limits": "There is no silicon channel, gate metal or fixed charge, and the layer was put at the interface by hand. The potentials have no explicit long-range electrostatics. PET-MAD's energies favour large dipoles more than r²SCAN's do, so it probably exaggerates differences between layers. The slab's free faces can set its gap. The melt's height is fixed by an assumed volume for each oxide, which the added thickness mostly repeats.", "note": "This is one small glass. Its step scatters from glass to glass by 0.6 to 1.2 V, depending on the layer, so only the mean of many is a prediction. A state's shares are as the DFT code divides it among the atoms, and another division would give other shares.", "zero_of_the_shifts": "The blank only adds HfO₂ to HfO₂, which should shift nothing, yet its vacuum step lies 0.26 ± 0.05 V from that of the stack with no layer, for an unknown cause. So the zero of these shifts is unsure by about that much, and those from the blank were mostly more negative than the measured ones.", "threshold_shift_of_all_cells_V": {"mean": -0.302, "standard_error": 0.068, "cells": 125, "mean_from_the_stack_with_no_layer": -0.033}, "r2SCAN": {"vacuum_step_hafnia_less_silica_eV": -1.308, "slab_gap_eV": 3.05, "highest_filled_state_shares": {"O": 0.95, "Si": 0.04, "Hf": 0.0, "Th": 0.01, "Mo": 0.0}, "lowest_empty_state_shares": {"O": 0.39, "Si": 0.01, "Hf": 0.01, "Th": 0.03, "Mo": 0.57}, "threshold_shift_V": -0.369, "largest_force_left_eV_per_angstrom": 0.308, "dopants": {"Mo": {"effective_coordination_number": 4.03, "oxygen_bond_angstrom": 1.802, "share_of_its_oxygens_on_Si": 0.11, "share_of_its_oxygens_on_Hf": 0.33}, "Th": {"effective_coordination_number": 5.67, "oxygen_bond_angstrom": 2.332, "share_of_its_oxygens_on_Si": 0.3, "share_of_its_oxygens_on_Hf": 0.53}}, "Si_O_Si_bridges": 43, "oxygens_on_one_Si": 10, "O_O_bonds": 0}, "structure_from_the_learned_potentials": {"cell_angstrom": [10.5, 10.5, 30.0], "elements": "O O O O Si O O Si Si Si O O Si O O O O Si Si O O O O O Si Si O Si O O O O O Si Si Si O Si Si Si Si O O O O O O Si O O O O O O O O O O Si Si Si O O Si O O Si O O O Si O O O Hf O O Hf O O O Hf O O Hf O Hf Hf O O O O Hf Hf Hf O O O Hf Hf O O O O O O O Hf Hf Hf Hf O O Hf Hf O O O O Hf O O Hf Hf O Hf O Hf O O O Hf O O O O O O Hf O O O O O O O O Th O O O O O O Mo O Th O O O O O Th Th Th Th Mo O O O", "tags": "01001011111001110110111010011010100000000111001001101010000100000110111021211212122221222112111221122222221111111222111112112112121212122222121111111111111111111111111111", "positions_angstrom": [[6.782, 2.084, 7.442], [0.904, 6.702, 10.164], [2.41, 1.189, 8.24], [6.141, 0.869, 5.203], [9.425, 8.88, 12.116], [6.708, 7.78, 6.471], [4.272, 4.484, 18.962], [5.063, 8.438, 15.508], [0.203, 5.33, 9.7], [6.752, 9.703, 13.417], [7.851, 4.411, 14.837], [4.824, 8.987, 5.324], [7.979, 6.825, 6.889], [6.165, 0.918, 17.334], [4.796, 6.281, 9.486], [1.041, 4.125, 10.534], [10.348, 5.186, 8.124], [2.574, 0.371, 9.672], [7.754, 8.115, 9.639], [9.706, 1.882, 7.845], [10.206, 2.467, 12.088], [6.418, 8.462, 16.436], [6.367, 9.105, 9.737], [5.014, 4.557, 7.64], [5.589, 10.301, 10.592], [10.426, 5.354, 6.509], [1.465, 5.712, 6.057], [10.295, 4.011, 11.611], [2.098, 9.32, 9.333], [2.702, 5.34, 8.335], [5.613, 8.701, 13.975], [10.083, 3.88, 5.952], [4.268, 3.816, 13.244], [9.359, 0.531, 8.679], [7.016, 2.098, 5.83], [4.957, 0.007, 5.931], [5.346, 5.989, 5.381], [6.513, 0.741, 8.299], [1.21, 9.049, 7.963], [5.143, 7.518, 5.991], [9.977, 2.309, 6.298], [8.946, 8.752, 10.542], [1.532, 0.964, 10.771], [9.338, 4.899, 10.6], [9.336, 6.486, 6.014], [7.905, 10.429, 8.318], [3.97, 0.078, 10.432], [2.366, 6.455, 7.208], [0.948, 1.643, 5.964], [6.132, 10.418, 12.099], [6.112, 1.139, 9.795], [7.331, 5.355, 7.078], [2.815, 5.692, 12.1], [8.602, 1.874, 5.49], [4.029, 4.006, 10.337], [1.222, 7.476, 7.753], [6.362, 3.542, 5.429], [3.753, 7.246, 6.854], [2.174, 0.802, 6.644], [4.054, 4.655, 11.888], [5.979, 4.816, 6.359], [10.334, 9.829, 8.238], [5.356, 10.391, 7.528], [4.13, 4.898, 8.956], [1.809, 9.721, 6.615], [4.463, 7.994, 11.367], [5.472, 6.838, 10.856], [3.577, 0.885, 5.823], [8.086, 8.825, 13.033], [4.155, 9.839, 19.134], [0.01, 1.07, 11.357], [8.545, 7.534, 8.209], [7.669, 5.593, 22.971], [5.944, 6.983, 21.08], [2.418, 6.712, 23.268], [2.443, 6.991, 20.952], [4.055, 9.647, 15.95], [9.42, 1.46, 23.269], [0.609, 9.812, 19.204], [7.667, 8.119, 22.779], [7.753, 4.442, 19.088], [4.168, 4.128, 24.368], [4.159, 2.871, 22.784], [5.918, 8.084, 24.73], [2.417, 1.463, 23.269], [5.352, 3.078, 15.768], [5.92, 6.71, 23.262], [4.167, 9.377, 24.366], [2.42, 5.278, 24.797], [9.355, 9.488, 20.915], [0.701, 1.817, 19.162], [0.665, 8.118, 22.781], [7.662, 8.339, 20.639], [5.903, 0.495, 19.407], [4.157, 3.174, 20.582], [5.921, 5.276, 24.791], [0.666, 2.869, 22.786], [7.765, 9.825, 18.931], [9.441, 0.516, 19.496], [5.919, 1.461, 23.267], [9.419, 2.833, 24.739], [2.415, 8.085, 24.737], [5.918, 0.025, 24.794], [2.419, 0.027, 24.795], [4.167, 0.346, 22.975], [7.667, 2.868, 22.783], [7.61, 1.88, 19.267], [9.388, 5.73, 19.499], [7.641, 3.2, 20.759], [0.706, 3.177, 20.699], [4.217, 8.337, 20.625], [4.39, 7.09, 19.022], [2.062, 0.272, 17.194], [0.668, 9.374, 24.366], [7.669, 9.373, 24.364], [9.419, 0.023, 24.796], [2.395, 4.261, 20.708], [6.208, 5.156, 17.166], [5.832, 1.746, 21.084], [0.425, 2.787, 17.308], [9.393, 6.951, 21.15], [7.669, 0.344, 22.977], [0.641, 8.348, 20.666], [5.952, 5.722, 19.186], [9.417, 8.082, 24.734], [2.386, 0.366, 19.478], [0.443, 6.995, 19.14], [7.67, 4.127, 24.364], [9.459, 4.293, 20.953], [9.417, 5.276, 24.793], [5.914, 4.298, 20.798], [0.669, 4.125, 24.37], [7.755, 6.982, 19.117], [5.917, 2.836, 24.735], [7.231, 0.198, 14.606], [0.669, 0.342, 22.976], [0.67, 5.591, 22.977], [2.417, 2.835, 24.741], [9.42, 6.71, 23.264], [4.16, 8.121, 22.781], [2.432, 1.719, 21.079], [4.167, 5.595, 22.976], [0.072, 7.845, 12.499], [0.48, 4.337, 18.848], [4.132, 1.797, 18.987], [2.416, 9.467, 20.921], [0.233, 3.053, 15.172], [2.459, 5.82, 18.849], [5.992, 9.505, 20.815], [10.355, 9.2, 16.308], [4.511, 6.895, 15.406], [1.929, 8.874, 14.538], [7.07, 6.926, 10.512], [5.427, 5.621, 11.994], [1.65, 9.121, 16.23], [2.366, 3.017, 16.971], [5.498, 5.057, 14.756], [2.147, 7.707, 17.135], [9.34, 1.266, 17.376], [9.354, 4.053, 16.911], [10.19, 4.757, 13.066], [10.378, 5.95, 15.488], [3.994, 1.485, 16.55], [7.338, 3.178, 17.143], [8.04, 9.894, 16.524], [2.13, 7.674, 11.704], [9.73, 4.521, 14.865], [9.445, 1.743, 21.12], [10.171, 10.338, 12.327], [9.419, 1.003, 10.184]]}, "structure_after_r2SCAN": {"cell_angstrom": [10.5, 10.5, 30.0], "elements": "O O O O Si O O Si Si Si O O Si O O O O Si Si O O O O O Si Si O Si O O O O O Si Si Si O Si Si Si Si O O O O O O Si O O O O O O O O O O Si Si Si O O Si O O Si O O O Si O O O Hf O O Hf O O O Hf O O Hf O Hf Hf O O O O Hf Hf Hf O O O Hf Hf O O O O O O O Hf Hf Hf Hf O O Hf Hf O O O O Hf O O Hf Hf O Hf O Hf O O O Hf O O O O O O Hf O O O O O O O O Th O O O O O O Mo O Th O O O O O Th Th Th Th Mo O O O", "tags": "01001011111001110110111010011010100000000111001001101010000100000110111021211212122221222112111221122222221111111222111112112112121212122222121111111111111111111111111111", "positions_angstrom": [[6.782, 2.084, 7.442], [0.974, 6.604, 10.162], [2.41, 1.189, 8.24], [6.141, 0.869, 5.203], [9.517, 8.77, 12.065], [6.708, 7.78, 6.471], [4.592, 3.582, 18.517], [5.284, 7.853, 15.217], [0.248, 5.264, 9.687], [6.863, 9.593, 13.333], [8.224, 3.744, 14.507], [4.824, 8.987, 5.324], [7.979, 6.825, 6.889], [6.339, 0.169, 16.985], [4.8, 6.257, 9.506], [1.089, 3.982, 10.395], [10.348, 5.186, 8.124], [2.608, 0.339, 9.662], [7.766, 8.075, 9.638], [9.706, 1.882, 7.845], [10.24, 2.389, 12.077], [6.663, 7.788, 16.09], [6.391, 9.062, 9.721], [5.014, 4.557, 7.64], [5.624, 10.256, 10.574], [10.426, 5.354, 6.509], [1.465, 5.712, 6.057], [10.438, 3.914, 11.568], [2.124, 9.307, 9.306], [2.702, 5.34, 8.335], [5.746, 8.54, 13.794], [10.083, 3.88, 5.952], [4.406, 3.453, 13.019], [9.359, 0.531, 8.679], [7.016, 2.098, 5.83], [4.957, 0.007, 5.931], [5.346, 5.989, 5.381], [6.513, 0.741, 8.299], [1.21, 9.049, 7.963], [5.143, 7.518, 5.991], [9.977, 2.309, 6.298], [8.971, 8.708, 10.522], [1.574, 0.925, 10.769], [9.428, 4.844, 10.661], [9.336, 6.486, 6.014], [7.905, 10.429, 8.318], [4.004, 0.014, 10.425], [2.366, 6.455, 7.208], [0.948, 1.643, 5.964], [6.224, 10.368, 12.067], [6.122, 1.113, 9.801], [7.331, 5.355, 7.078], [2.899, 5.456, 12.059], [8.602, 1.874, 5.49], [4.073, 3.884, 10.228], [1.222, 7.476, 7.753], [6.362, 3.542, 5.429], [3.753, 7.246, 6.854], [2.174, 0.802, 6.644], [4.13, 4.448, 11.797], [5.979, 4.816, 6.359], [10.334, 9.829, 8.238], [5.356, 10.391, 7.528], [4.13, 4.898, 8.956], [1.809, 9.721, 6.615], [4.55, 7.872, 11.436], [5.526, 6.718, 10.884], [3.577, 0.885, 5.823], [8.206, 8.686, 13.032], [4.4, 8.967, 18.734], [0.052, 0.992, 11.345], [8.545, 7.534, 8.209], [7.939, 4.708, 22.514], [6.22, 6.096, 20.619], [2.687, 5.828, 22.81], [2.712, 6.109, 20.493], [4.182, 8.908, 15.804], [9.689, 0.576, 22.812], [0.892, 8.924, 18.75], [7.937, 7.235, 22.322], [7.973, 3.558, 18.642], [4.437, 3.244, 23.91], [4.429, 1.987, 22.327], [6.188, 7.2, 24.273], [2.687, 0.579, 22.812], [5.64, 2.333, 15.371], [6.189, 5.826, 22.805], [4.437, 8.493, 23.908], [2.69, 4.394, 24.34], [9.626, 8.612, 20.459], [0.948, 0.941, 18.744], [0.934, 7.234, 22.324], [7.944, 7.449, 20.172], [6.159, -0.387, 18.978], [4.436, 2.308, 20.153], [6.191, 4.392, 24.334], [0.936, 1.985, 22.329], [8.056, 8.951, 18.444], [9.708, -0.364, 19.072], [6.189, 0.577, 22.81], [9.688, 1.949, 24.282], [2.685, 7.201, 24.28], [6.188, -0.859, 24.337], [2.689, -0.857, 24.338], [4.437, -0.538, 22.518], [7.937, 1.984, 22.326], [7.912, 0.981, 18.84], [9.647, 4.834, 19.012], [7.911, 2.324, 20.307], [0.966, 2.308, 20.264], [4.47, 7.448, 20.168], [4.632, 6.194, 18.573], [2.19, -0.368, 16.731], [0.938, 8.49, 23.909], [7.938, 8.489, 23.907], [9.689, -0.861, 24.339], [2.672, 3.382, 20.234], [6.482, 4.397, 16.712], [6.091, 0.86, 20.63], [0.734, 1.923, 16.888], [9.662, 6.065, 20.679], [7.938, -0.54, 22.52], [0.922, 7.447, 20.203], [6.222, 4.852, 18.769], [9.687, 7.198, 24.276], [2.645, -0.496, 19.085], [0.733, 6.086, 18.688], [7.94, 3.243, 23.907], [9.717, 3.422, 20.491], [9.687, 4.392, 24.336], [6.185, 3.419, 20.401], [0.938, 3.241, 23.913], [8.032, 6.1, 18.656], [6.187, 1.952, 24.278], [7.403, 0.012, 14.552], [0.938, -0.542, 22.519], [0.94, 4.707, 22.52], [2.687, 1.951, 24.284], [9.69, 5.826, 22.807], [4.429, 7.237, 22.324], [2.678, 0.844, 20.658], [4.437, 4.71, 22.519], [0.113, 7.712, 12.463], [0.759, 3.459, 18.423], [4.332, 0.922, 18.59], [2.67, 8.591, 20.503], [0.637, 2.523, 14.817], [2.724, 4.884, 18.38], [6.278, 8.604, 20.347], [10.682, 8.408, 15.842], [4.796, 6.333, 14.939], [2.282, 8.226, 14.117], [7.11, 6.871, 10.514], [5.512, 5.409, 11.906], [1.976, 8.405, 15.843], [2.655, 2.372, 16.675], [5.846, 4.443, 14.502], [2.415, 6.979, 16.725], [9.605, 0.387, 16.904], [9.604, 3.121, 16.599], [10.572, 4.645, 13.025], [10.554, 5.297, 15.648], [4.24, 0.805, 16.192], [7.594, 2.256, 16.672], [8.398, 9.089, 16.084], [2.233, 7.485, 11.753], [10.062, 3.973, 14.7], [9.726, 0.866, 20.686], [10.245, 10.237, 12.296], [9.439, 0.958, 10.194]]}, "run_times": ["melt and quench of 2 cells with the learned potential PET-MAD, 64 runs (170 atoms): 2,316 to 6,025 s each on 4 vCPUs (AMD EPYC, Intel Xeon).", "r²SCAN relaxation, 127 runs (170 atoms): 137 to 1,621 s each on 16 vCPUs (AMD EPYC, Intel Xeon).", "HSE06 single point, 4 runs (170 atoms): 528 to 2,302 s each on 16 vCPUs (AMD EPYC, Intel Xeon)."]}